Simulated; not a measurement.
{"material": "amorphous La₅₁Hf₃₉Zr₁₀ oxynitride with 10% N", "family": "amorphous high-κ oxides", "design": {"base": "La", "second": "Hf", "second_percent": 39, "third": "Zr", "third_percent": 10, "fourth": null, "fourth_percent": 0, "nitrogen": 10}, "nominal_atomic_percent": {"Hf": 14.65, "La": 19.16, "N": 6.24, "O": 56.19, "Zr": 3.76}, "method": "One cell of this glass, which learned potentials quenched from the melt and DFT then relaxed. One cell's values scatter about the glass's. Springs kept the hot anions from pairing. So fast a quench leaves more disorder than a real glass has, and the composition may really crystallise or unmix. VASP then calculated the cells in r²SCAN+rVV10 at one k-point, without spin. A cell counts as relaxed if no force is over 0.15 eV/Å. A learned potential proposes how the ions follow a strain or a field, and directions in which it slides are pinned. That can leave one cell's modulus a fifth too high. The moduli are Voigt's averages, an upper bound. Neighbours are counted within 1.32 times the cation's usual distance to its three nearest anions, and their means are over the cations. The mean bond length averages each kind of bond's median. The formation energy is from the elements' crystals and molecules, whose runs had their own cutoff and k-meshes, with no correction. The electrons' responses are plain r²SCAN's. The spectrum is of independent electrons on a finer mesh, with the empty bands raised by HSE06's shift. Tauc's line is fitted where α is 30,000 to 200,000 per cm, and no gap is given where it ends well below the cells' lowest transitions. The index is at 633 nm, from ε∞ in a finite field, with that spectrum's dispersion.", "check_against_measurements": {"summary": "Against measurements on dense films and bulk glasses of oxides and oxynitrides, this method's mean error, and its root-mean-square error in a change, were: density 1% low and 5% (45 cases); Young's modulus 18% low and 21% (29 cases); index 1% high and 3% (34 cases); dielectric constant κ 3% low and 37% (76 cases); Tauc gap 13% low and 23% (31 cases, and 1 with no value). Over amorphous materials of all sorts, they were 1% high and 2% for 50 bond lengths, and 1% high and 13% for 53 coordination numbers. No formation energy or thermal conductivity was compared.", "properties": {"density": {"bar": "met", "least_change_taken_as_resolved": "12%"}, "Young's modulus": {"bar": "missed, with an error in a change of 21% (23% among films), against a bar of 11% and 64% for predicting no change", "least_change_taken_as_resolved": "26%"}, "refractive index": {"bar": "missed, with an error in a change of 4.1% among films, against a bar of 3.5% and 19% for predicting no change", "least_change_taken_as_resolved": "7%"}, "dielectric constant κ": {"bar": "missed, with an error in a change of 37% (45% among films), against a bar of 15% and 90% for predicting no change", "least_change_taken_as_resolved": "57%"}, "Tauc gap": {"bar": "missed, with an error in a change of 23%, against a bar of 9% and 39% for predicting no change", "least_change_taken_as_resolved": "26%"}, "mean bond length": {"bar": "missed, with an error in a change of 2.7% among films, against a bar of 2% and 22% for predicting no change", "least_change_taken_as_resolved": "4%"}, "mean coordination number": {"bar": "missed, with an error in a change of 13% (15% among films), against a bar of 10% and 69% for predicting no change", "least_change_taken_as_resolved": "17%"}}}, "known_limit": "In the comparison with measurements, five of nine films with much La or Zr had a calculated κ of 1.6 to 1.8 times the measured one, though two of LaLuO₃ had a third too little. So a rise in κ that comes from adding either may not be real.", "atoms_in_the_cell": {"Hf": 15, "La": 20, "N": 6, "O": 57, "Zr": 3}, "density_g_per_cm3": 7.163, "youngs_modulus_gpa": 100.998, "mean_coordination": 6.211, "mean_bond_length_angstrom": 2.303, "formation_energy_ev_per_atom": -3.51, "static_dielectric_constant": 21.543, "refractive_index": 2.114, "tauc_gap_ev": 4.37, "bulk_modulus_gpa": 102.05, "shear_modulus_gpa": 37.825, "electronic_dielectric_constant": 4.308, "hse06_gap_between_levels_at_gamma_ev": 4.4, "failures": [], "structure_from_the_learned_potential": {"cubic_cell_side_angstrom": 11.617, "positions_angstrom": {"Hf": [[1.078, 0.395, 2.194], [10.127, 0.462, 4.661], [7.421, 1.284, 2.989], [6.169, 0.877, 9.174], [0.681, 9.264, 4.461], [2.232, 7.499, 1.821], [6.081, 8.708, 9.295], [5.16, 6.554, 1.999], [6.116, 7.635, 5.592], [10.338, 2.751, 2.492], [6.409, 11.07, 0.593], [3.287, 10.424, 11.008], [4.024, 1.439, 0.922], [9.622, 0.001, 0.169], [8.273, 8.372, 11.571]], "La": [[9.109, 10.51, 8.675], [7.181, 4.385, 5.241], [10.686, 5.411, 11.463], [0.715, 0.113, 7.681], [4.298, 10.278, 3.433], [9.513, 2.597, 8.116], [0.507, 2.904, 5.577], [8.547, 6.022, 8.682], [0.266, 8.646, 10.693], [0.851, 4.971, 8.449], [3.141, 6.109, 5.029], [5.262, 4.133, 8.307], [8.436, 9.323, 3.268], [1.056, 2.015, 10.58], [10.881, 6.077, 4.808], [6.736, 0.01, 6.09], [1.989, 3.844, 2.228], [7.603, 3.254, 0.059], [3.713, 10.136, 7.351], [3.98, 2.155, 5.321]], "N": [[0.01, 1.412, 3.647], [6.135, 10.344, 8.124], [8.902, 1.524, 1.439], [1.192, 7.515, 3.582], [10.333, 0.661, 6.607], [1.611, 9.544, 6.292]], "O": [[6.894, 7.695, 1.815], [2.276, 0.403, 0.377], [7.875, 0.883, 8.059], [3.168, 3.015, 0.265], [2.073, 1.341, 6.27], [0.726, 4.212, 10.623], [1.246, 6.296, 6.458], [0.308, 2.338, 1.191], [11.478, 4.245, 3.386], [4.013, 6.743, 0.274], [6.212, 2.741, 9.94], [8.063, 8.302, 9.383], [10.57, 4.471, 6.648], [5.603, 6.373, 4.136], [11.32, 11.116, 1.072], [9.334, 4.356, 1.532], [10.403, 0.662, 10.006], [1.848, 10.492, 3.268], [9.732, 9.629, 10.825], [8.603, 6.072, 3.956], [0.44, 2.568, 8.292], [6.458, 11.094, 2.666], [6.306, 2.129, 4.432], [6.746, 9.34, 4.916], [2.267, 11.055, 9.404], [4.06, 8.969, 9.711], [7.591, 4.035, 7.448], [7.634, 0.229, 10.711], [6.493, 4.996, 1.687], [4.418, 10.799, 1.164], [8.279, 6.346, 11.274], [4.542, 11.327, 5.51], [4.871, 0.262, 10.693], [3.089, 1.531, 2.698], [2.421, 3.869, 4.613], [4.918, 4.338, 6.041], [2.192, 9.089, 0.405], [4.063, 8.185, 2.653], [6.06, 1.606, 1.293], [9.189, 3.969, 10.03], [10.79, 6.567, 9.324], [1.777, 7.564, 9.086], [9.043, 2.375, 4.075], [3.26, 5.745, 2.562], [7.397, 6.672, 6.669], [10.897, 8.161, 5.775], [11.273, 9.55, 8.499], [8.277, 10.225, 1.132], [3.211, 5.098, 9.04], [4.355, 7.988, 6.366], [10.576, 10.219, 3.976], [5.468, 6.733, 9.133], [6.385, 9.255, 11.211], [0.891, 6.753, 0.539], [8.249, 11.516, 4.261], [9.507, 7.67, 1.521], [5.147, 1.631, 7.601]], "Zr": [[8.246, 6.063, 2.005], [0.606, 8.157, 7.333], [3.565, 6.85, 9.928]]}}, "structure_relaxed_by_dft": {"cubic_cell_side_angstrom": 11.596, "positions_angstrom": {"Hf": [[1.093, 0.405, 2.193], [10.11, 0.452, 4.652], [7.406, 1.29, 2.974], [6.147, 0.892, 9.161], [0.682, 9.243, 4.443], [2.233, 7.501, 1.821], [6.058, 8.662, 9.261], [5.159, 6.564, 2.009], [6.119, 7.626, 5.606], [10.329, 2.748, 2.493], [6.398, 11.046, 0.584], [3.28, 10.404, 10.991], [4.025, 1.442, 0.902], [9.604, 11.591, 0.169], [8.238, 8.337, 11.541]], "La": [[9.075, 10.482, 8.659], [7.185, 4.387, 5.244], [10.692, 5.404, 11.477], [0.712, 0.094, 7.649], [4.285, 10.28, 3.426], [9.489, 2.58, 8.113], [0.531, 2.909, 5.574], [8.537, 5.984, 8.682], [0.257, 8.669, 10.677], [0.829, 4.962, 8.448], [3.152, 6.095, 5.029], [5.223, 4.133, 8.291], [8.432, 9.29, 3.259], [1.005, 1.969, 10.563], [10.86, 6.061, 4.8], [6.758, 0.025, 6.071], [2.003, 3.846, 2.204], [7.59, 3.264, 0.055], [3.712, 10.158, 7.351], [3.993, 2.15, 5.304]], "N": [[0.033, 1.422, 3.668], [6.134, 10.316, 8.107], [8.887, 1.522, 1.441], [1.177, 7.488, 3.583], [10.271, 0.58, 6.608], [1.625, 9.53, 6.278]], "O": [[6.899, 7.704, 1.775], [2.282, 0.413, 0.377], [7.843, 0.891, 8.037], [3.168, 3.029, 0.267], [2.074, 1.321, 6.234], [0.709, 4.167, 10.606], [1.227, 6.258, 6.446], [0.303, 2.317, 1.202], [11.463, 4.269, 3.325], [4.024, 6.762, 0.291], [6.191, 2.751, 9.921], [8.043, 8.265, 9.373], [10.493, 4.467, 6.643], [5.605, 6.384, 4.142], [11.322, 11.101, 1.041], [9.308, 4.343, 1.545], [10.385, 0.674, 9.987], [1.845, 10.456, 3.24], [9.7, 9.625, 10.796], [8.589, 6.134, 3.946], [0.44, 2.548, 8.236], [6.451, 11.072, 2.653], [6.311, 2.125, 4.444], [6.764, 9.322, 4.914], [2.202, 11.029, 9.422], [4.048, 8.955, 9.687], [7.552, 4.009, 7.44], [7.619, 0.254, 10.688], [6.48, 4.985, 1.73], [4.413, 10.776, 1.147], [8.227, 6.295, 11.258], [4.554, 11.311, 5.497], [4.841, 0.277, 10.664], [3.094, 1.522, 2.692], [2.417, 3.864, 4.621], [4.904, 4.353, 6.025], [2.178, 9.086, 0.416], [4.059, 8.18, 2.684], [6.057, 1.607, 1.292], [9.197, 3.944, 10.017], [10.77, 6.549, 9.341], [1.773, 7.562, 9.057], [9.038, 2.37, 4.073], [3.264, 5.749, 2.57], [7.388, 6.648, 6.685], [10.881, 8.161, 5.75], [11.243, 9.524, 8.47], [8.263, 10.196, 1.12], [3.175, 5.089, 9.016], [4.367, 7.99, 6.391], [10.559, 10.204, 3.932], [5.443, 6.681, 9.132], [6.367, 9.244, 11.164], [0.937, 6.728, 0.517], [8.237, 11.493, 4.231], [9.524, 7.629, 1.464], [5.107, 1.626, 7.595]], "Zr": [[8.234, 6.051, 1.992], [0.616, 8.137, 7.309], [3.537, 6.829, 9.924]]}}, "run_times": ["melt and quench on the learned potential PET-MAD-S 1.6 (with VASP's single points, to correct its pressure), 6 runs (96 to 101 atoms): 9,125 to 10,720 s each on 4 vCPUs (AMD EPYC).", "r²SCAN+rVV10 relaxation in VASP, 6 runs (96 to 101 atoms): 772 to 1,621 s each on 16 vCPUs (AMD EPYC, Intel Xeon).", "r²SCAN response to a field in VASP, 4 runs (96 to 101 atoms): 2,018 to 4,050 s each on 16 vCPUs (AMD EPYC, Intel Xeon).", "r²SCAN+rVV10 force constants in VASP, 4 runs (96 to 101 atoms): 965 to 2,725 s each on 16 vCPUs (AMD EPYC).", "r²SCAN+rVV10 elastic constants in VASP, 6 runs (96 to 101 atoms): 1,467 to 7,851 s each on 16 vCPUs (AMD EPYC, Intel Xeon).", "HSE06 levels in VASP, 4 runs (96 to 101 atoms): 465 to 1,408 s each on 16 vCPUs (AMD EPYC, Intel Xeon).", "r²SCAN optical spectrum in VASP, 4 runs (96 to 101 atoms): 1,032 to 2,309 s each on 16 vCPUs (AMD EPYC, Intel Xeon)."]}